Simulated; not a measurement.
{"material": "amorphous Sc₀.₆Ge₀.₄O₁.₂₄N₀.₃₁ on 4H-SiC", "family": "amorphous insulators on GaN and silicon carbide", "design": {"channel": "4H-SiC", "host": "Sc", "guest": "Ge", "share": 0.4, "nitrogen": 0.2}, "what": "one periodic stack of amorphous Sc₀.₆Ge₀.₄O₁.₂₄N₀.₃₁ and 4H-SiC(0001), with two interfaces", "formula": "Sc25C120Ge17H24N15O61Si120", "method": "Quenched from the melt with the learned potential PET-MAD, and partly relaxed in r²SCAN with the channel's inner planes held. The barriers use this stack's line-up, HSE06 edges for the channel, and dielectric-dependent PBE0 edges for the vibrating glass. The channel is two mirrored halves, whose backs are capped with hydrogen and face each other across a gap.", "check_against_measurements": {"summary": "Barriers for holes were compared with 18 photoemission values from three groups, mostly of simple oxides on GaN. A change of insulator within one group's values was 0.63 eV off, against 1.03 eV for predicting no change, but among the metal oxides alone it was hardly better than predicting no change. Barriers for electrons failed the same check (1.6 eV off, no better than no change), and oxynitrides, the interface's own dipole and the other properties are unchecked.", "properties": {"barrier for holes": {"bar": "missed, with an error in a change of 0.63 eV, where 0.5 was allowed and predicting no change gives 1.03", "least_change_taken_as_resolved": "0.65 eV"}}, "failed": {"barrier for electrons": "an error in a change of 1.63 eV, against a bar of 0.50 and 1.60 for predicting no change"}}, "known_limit": "Against 12 measured cases on GaN and SiC, ten of this method's conduction edges were within about 0.8 eV, as often high as low. MgO's was about 3 eV too low, and that of an oxide of Al and Ti 1.5 eV too high. So a change in the barrier for electrons between insulators was no better than predicting none.", "caveats": ["By our own rule, a cell is partly crystallised if its cations' strongest Bragg peak is over half a perfect crystal's. Glassy ones have 0.15 to 0.4 of it, and some lie between.", "The hybrid's gaps of these glasses can miss those of real films by about 2 eV either way. Silica's is 9.9 eV against a measured 8.9 (Afanas'ev and Stesmans, 2000), and MgO's barriers on GaN are 2.3 eV for holes and 0.1 for electrons, against a measured 1.2 and 2.8 (Supardan and colleagues, 2019)."], "quench_ps": 13.8, "partly_crystallised": false, "strongest_bragg_peak_of_the_cations": 0.333, "barriers_ev": {"electrons": 0.496, "holes": 1.089}, "r2scan_gap_at_one_k_point_ev": 0.03, "largest_force_left_ev_angstrom": 0.111, "structure_from_learned_potential": {"lattice_angstrom": [[9.228, 5.328, 0.0], [-9.228, 5.328, 0.0], [0.0, 0.0, 45.313]], "sites_fractional": [["Si", 0.0039, 0.5042, 0.6072], ["Si", 0.1664, 0.8356, 0.6051], ["Si", 0.0052, 0.0027, 0.6033], ["Si", 0.1682, 0.3346, 0.6049], ["Si", 0.3352, 0.6723, 0.6052], ["Si", 0.3359, 0.1703, 0.6054], ["Si", 0.503, 0.5048, 0.6049], ["Si", 0.6665, 0.8373, 0.6047], ["Si", 0.4999, 0.0044, 0.6056], ["Si", 0.6695, 0.3404, 0.6061], ["Si", 0.837, 0.6718, 0.6038], ["Si", 0.8358, 0.1673, 0.607], ["C", 0.1684, 0.6701, 0.5914], ["C", 0.3329, 0.0018, 0.5911], ["C", 0.1694, 0.1701, 0.5901], ["C", 0.3348, 0.5041, 0.5913], ["C", 0.501, 0.8368, 0.5909], ["C", 0.5025, 0.337, 0.591], ["C", 0.6695, 0.6717, 0.5906], ["C", 0.8353, 0.0021, 0.5908], ["C", 0.6695, 0.1717, 0.5926], ["C", 0.8368, 0.5039, 0.5913], ["C", 0.0025, 0.8357, 0.59], ["C", 0.0006, 0.3354, 0.592], ["Si", 0.1668, 0.667, 0.5497], ["Si", 0.3331, 0.0001, 0.5496], ["Si", 0.1672, 0.1675, 0.5491], ["Si", 0.3334, 0.5007, 0.5496], ["Si", 0.5, 0.8338, 0.5494], ["Si", 0.5005, 0.3337, 0.5496], ["Si", 0.6671, 0.6676, 0.5492], ["Si", 0.8335, 0.0006, 0.5494], ["Si", 0.6674, 0.168, 0.5503], ["Si", 0.8339, 0.5002, 0.5497], ["Si", 0.0004, 0.8335, 0.5488], ["Si", 0.9996, 0.3335, 0.5501], ["C", 0.1667, 0.5, 0.5354], ["C", 0.3333, 0.8333, 0.5354], ["C", 0.1667, 1.0, 0.5354], ["C", 0.3333, 0.3333, 0.5354], ["C", 0.5, 0.6667, 0.5354], ["C", 0.5, 0.1667, 0.5354], ["C", 0.6667, 0.5, 0.5354], ["C", 0.8333, 0.8333, 0.5354], ["C", 0.6667, 1.0, 0.5354], ["C", 0.8333, 0.3333, 0.5354], ["C", 0.0, 0.6667, 0.5354], ["C", 0.0, 0.1667, 0.5354], ["Si", 0.1667, 0.5, 0.4936], ["Si", 0.3333, 0.8333, 0.4936], ["Si", 0.1667, 1.0, 0.4936], ["Si", 0.3333, 0.3333, 0.4936], ["Si", 0.5, 0.6667, 0.4936], ["Si", 0.5, 0.1667, 0.4936], ["Si", 0.6667, 0.5, 0.4936], ["Si", 0.8333, 0.8333, 0.4936], ["Si", 0.6667, 1.0, 0.4936], ["Si", 0.8333, 0.3333, 0.4936], ["Si", 0.0, 0.6667, 0.4936], ["Si", 0.0, 0.1667, 0.4936], ["C", 0.1667, 0.6667, 0.4797], ["C", 0.3333, 0.0, 0.4797], ["C", 0.1667, 0.1667, 0.4797], ["C", 0.3333, 0.5, 0.4797], ["C", 0.5, 0.8333, 0.4797], ["C", 0.5, 0.3333, 0.4797], ["C", 0.6667, 0.6667, 0.4797], ["C", 0.8333, 0.0, 0.4797], ["C", 0.6667, 0.1667, 0.4797], ["C", 0.8333, 0.5, 0.4797], ["C", 0.0, 0.8333, 0.4797], ["C", 0.0, 0.3333, 0.4797], ["Si", 0.1667, 0.6667, 0.4381], ["Si", 0.3333, 0.0, 0.4381], ["Si", 0.1667, 0.1667, 0.4381], ["Si", 0.3333, 0.5, 0.4381], ["Si", 0.5, 0.8333, 0.4381], ["Si", 0.5, 0.3333, 0.4381], ["Si", 0.6667, 0.6667, 0.4381], ["Si", 0.8333, 0.0, 0.4381], ["Si", 0.6667, 0.1667, 0.4381], ["Si", 0.8333, 0.5, 0.4381], ["Si", 0.0, 0.8333, 0.4381], ["Si", 0.0, 0.3333, 0.4381], ["C", 1.0, 0.5, 0.4243], ["C", 0.1667, 0.8333, 0.4243], ["C", 0.0, 0.0, 0.4243], ["C", 0.1667, 0.3333, 0.4243], ["C", 0.3333, 0.6667, 0.4243], ["C", 0.3333, 0.1667, 0.4243], ["C", 0.5, 0.5, 0.4243], ["C", 0.6667, 0.8333, 0.4243], ["C", 0.5, 1.0, 0.4243], ["C", 0.6667, 0.3333, 0.4243], ["C", 0.8333, 0.6667, 0.4243], ["C", 0.8333, 0.1667, 0.4243], ["Si", 1.0, 0.5, 0.3825], ["Si", 0.1667, 0.8333, 0.3825], ["Si", 0.0, 0.0, 0.3825], ["Si", 0.1667, 0.3333, 0.3825], ["Si", 0.3333, 0.6667, 0.3825], ["Si", 0.3333, 0.1667, 0.3825], ["Si", 0.5, 0.5, 0.3825], ["Si", 0.6667, 0.8333, 0.3825], ["Si", 0.5, 1.0, 0.3825], ["Si", 0.6667, 0.3333, 0.3825], ["Si", 0.8333, 0.6667, 0.3825], ["Si", 0.8333, 0.1667, 0.3825], ["C", 0.1667, 0.6667, 0.3686], ["C", 0.3333, 0.0, 0.3686], ["C", 0.1667, 0.1667, 0.3686], ["C", 0.3333, 0.5, 0.3686], ["C", 0.5, 0.8333, 0.3686], ["C", 0.5, 0.3333, 0.3686], ["C", 0.6667, 0.6667, 0.3686], ["C", 0.8333, 0.0, 0.3686], ["C", 0.6667, 0.1667, 0.3686], ["C", 0.8333, 0.5, 0.3686], ["C", 0.0, 0.8333, 0.3686], ["C", 0.0, 0.3333, 0.3686], ["H", 0.1667, 0.6667, 0.345], ["H", 0.3333, 0.0, 0.345], ["H", 0.1667, 0.1667, 0.345], ["H", 0.3333, 0.5, 0.345], ["H", 0.5, 0.8333, 0.345], ["H", 0.5, 0.3333, 0.345], ["H", 0.6667, 0.6667, 0.345], ["H", 0.8333, 0.0, 0.345], ["H", 0.6667, 0.1667, 0.345], ["H", 0.8333, 0.5, 0.345], ["H", 0.0, 0.8333, 0.345], ["H", 0.0, 0.3333, 0.345], ["Si", 0.0004, 0.5066, 0.0018], ["Si", 0.1701, 0.8383, 0.0005], ["Si", 0.0027, 0.0082, 0.9983], ["Si", 0.1688, 0.3385, 0.0], ["Si", 0.3323, 0.667, 0.9983], ["Si", 0.335, 0.1731, 0.9998], ["Si", 0.5012, 0.5049, 0.0007], ["Si", 0.6668, 0.8391, 0.001], ["Si", 0.5014, 0.0022, 0.999], ["Si", 0.6655, 0.337, 0.9991], ["Si", 0.8297, 0.6734, 0.0009], ["Si", 0.834, 0.1724, 0.9994], ["C", 0.1684, 0.6706, 0.0145], ["C", 0.3362, 0.0048, 0.0136], ["C", 0.1673, 0.1712, 0.0139], ["C", 0.3345, 0.5036, 0.014], ["C", 0.4983, 0.8347, 0.0134], ["C", 0.5022, 0.339, 0.0142], ["C", 0.666, 0.6725, 0.0149], ["C", 0.8342, 0.0053, 0.0134], ["C", 0.6667, 0.1701, 0.0133], ["C", 0.832, 0.5055, 0.0136], ["C", 0.0006, 0.8382, 0.013], ["C", 0.0, 0.3378, 0.0139], ["Si", 0.1675, 0.6673, 0.0557], ["Si", 0.3342, 0.0009, 0.0552], ["Si", 0.1667, 0.1674, 0.0553], ["Si", 0.3334, 0.5005, 0.0554], ["Si", 0.4993, 0.8333, 0.0552], ["Si", 0.5003, 0.3341, 0.0555], ["Si", 0.6664, 0.6676, 0.0561], ["Si", 0.8337, 0.0012, 0.0553], ["Si", 0.6664, 0.167, 0.0551], ["Si", 0.8328, 0.5008, 0.0555], ["Si", 0.0002, 0.8345, 0.0552], ["Si", 0.9999, 0.3337, 0.0555], ["C", 0.1667, 0.5, 0.0693], ["C", 0.3333, 0.8333, 0.0693], ["C", 0.1667, 1.0, 0.0693], ["C", 0.3333, 0.3333, 0.0693], ["C", 0.5, 0.6667, 0.0693], ["C", 0.5, 0.1667, 0.0693], ["C", 0.6667, 0.5, 0.0693], ["C", 0.8333, 0.8333, 0.0693], ["C", 0.6667, 1.0, 0.0693], ["C", 0.8333, 0.3333, 0.0693], ["C", 0.0, 0.6667, 0.0693], ["C", 0.0, 0.1667, 0.0693], ["Si", 0.1667, 0.5, 0.1111], ["Si", 0.3333, 0.8333, 0.1111], ["Si", 0.1667, 1.0, 0.1111], ["Si", 0.3333, 0.3333, 0.1111], ["Si", 0.5, 0.6667, 0.1111], ["Si", 0.5, 0.1667, 0.1111], ["Si", 0.6667, 0.5, 0.1111], ["Si", 0.8333, 0.8333, 0.1111], ["Si", 0.6667, 1.0, 0.1111], ["Si", 0.8333, 0.3333, 0.1111], ["Si", 0.0, 0.6667, 0.1111], ["Si", 0.0, 0.1667, 0.1111], ["C", 0.1667, 0.6667, 0.1251], ["C", 0.3333, 0.0, 0.1251], ["C", 0.1667, 0.1667, 0.1251], ["C", 0.3333, 0.5, 0.1251], ["C", 0.5, 0.8333, 0.1251], ["C", 0.5, 0.3333, 0.1251], ["C", 0.6667, 0.6667, 0.1251], ["C", 0.8333, 0.0, 0.1251], ["C", 0.6667, 0.1667, 0.1251], ["C", 0.8333, 0.5, 0.1251], ["C", 0.0, 0.8333, 0.1251], ["C", 0.0, 0.3333, 0.1251], ["Si", 0.1667, 0.6667, 0.1667], ["Si", 0.3333, 0.0, 0.1667], ["Si", 0.1667, 0.1667, 0.1667], ["Si", 0.3333, 0.5, 0.1667], ["Si", 0.5, 0.8333, 0.1667], ["Si", 0.5, 0.3333, 0.1667], ["Si", 0.6667, 0.6667, 0.1667], ["Si", 0.8333, 0.0, 0.1667], ["Si", 0.6667, 0.1667, 0.1667], ["Si", 0.8333, 0.5, 0.1667], ["Si", 0.0, 0.8333, 0.1667], ["Si", 0.0, 0.3333, 0.1667], ["C", 1.0, 0.5, 0.1805], ["C", 0.1667, 0.8333, 0.1805], ["C", 0.0, 0.0, 0.1805], ["C", 0.1667, 0.3333, 0.1805], ["C", 0.3333, 0.6667, 0.1805], ["C", 0.3333, 0.1667, 0.1805], ["C", 0.5, 0.5, 0.1805], ["C", 0.6667, 0.8333, 0.1805], ["C", 0.5, 1.0, 0.1805], ["C", 0.6667, 0.3333, 0.1805], ["C", 0.8333, 0.6667, 0.1805], ["C", 0.8333, 0.1667, 0.1805], ["Si", 1.0, 0.5, 0.2223], ["Si", 0.1667, 0.8333, 0.2223], ["Si", 0.0, 0.0, 0.2223], ["Si", 0.1667, 0.3333, 0.2223], ["Si", 0.3333, 0.6667, 0.2223], ["Si", 0.3333, 0.1667, 0.2223], ["Si", 0.5, 0.5, 0.2223], ["Si", 0.6667, 0.8333, 0.2223], ["Si", 0.5, 1.0, 0.2223], ["Si", 0.6667, 0.3333, 0.2223], ["Si", 0.8333, 0.6667, 0.2223], ["Si", 0.8333, 0.1667, 0.2223], ["C", 0.1667, 0.6667, 0.2362], ["C", 0.3333, 0.0, 0.2362], ["C", 0.1667, 0.1667, 0.2362], ["C", 0.3333, 0.5, 0.2362], ["C", 0.5, 0.8333, 0.2362], ["C", 0.5, 0.3333, 0.2362], ["C", 0.6667, 0.6667, 0.2362], ["C", 0.8333, 0.0, 0.2362], ["C", 0.6667, 0.1667, 0.2362], ["C", 0.8333, 0.5, 0.2362], ["C", 0.0, 0.8333, 0.2362], ["C", 0.0, 0.3333, 0.2362], ["H", 0.1667, 0.6667, 0.2598], ["H", 0.3333, 0.0, 0.2598], ["H", 0.1667, 0.1667, 0.2598], ["H", 0.3333, 0.5, 0.2598], ["H", 0.5, 0.8333, 0.2598], ["H", 0.5, 0.3333, 0.2598], ["H", 0.6667, 0.6667, 0.2598], ["H", 0.8333, 0.0, 0.2598], ["H", 0.6667, 0.1667, 0.2598], ["H", 0.8333, 0.5, 0.2598], ["H", 0.0, 0.8333, 0.2598], ["H", 0.0, 0.3333, 0.2598], ["O", 0.8961, 0.0156, 0.7711], ["Ge", 0.6658, 0.5134, 0.6582], ["Sc", 0.8627, 0.5491, 0.7234], ["Ge", 0.5831, 0.0973, 0.8815], ["N", 0.363, 0.8017, 0.7571], ["O", 0.1372, 0.9834, 0.6927], ["O", 0.4178, 0.37, 0.8387], ["O", 0.4496, 0.1542, 0.7368], ["O", 0.0151, 0.7021, 0.6891], ["O", 0.0427, 0.375, 0.9207], ["Sc", 0.4996, 0.884, 0.672], ["Sc", 0.0584, 0.1786, 0.9322], ["Sc", 0.9949, 0.7129, 0.9386], ["O", 0.8725, 0.0733, 0.9067], ["N", 0.8527, 0.8806, 0.687], ["O", 0.2467, 0.4871, 0.8067], ["O", 0.3584, 0.2462, 0.7886], ["O", 0.1814, 0.3334, 0.641], ["O", 0.6684, 0.8547, 0.6414], ["Ge", 0.7154, 0.7221, 0.7067], ["O", 0.5178, 0.5229, 0.9646], ["O", 0.8482, 0.5313, 0.9135], ["O", 0.4076, 0.0196, 0.8033], ["O", 0.4992, 0.363, 0.901], ["O", 0.9989, 0.5144, 0.9651], ["Ge", 0.6483, 0.6762, 0.9451], ["O", 0.3544, 0.5631, 0.8719], ["O", 0.5386, 0.7191, 0.7078], ["N", 0.6595, 0.1881, 0.9152], ["N", 0.3227, 0.6638, 0.9605], ["N", 0.8425, 0.1551, 0.6449], ["Ge", 0.866, 0.8089, 0.8402], ["O", 0.3365, 0.6781, 0.6419], ["O", 0.3452, 0.1867, 0.9648], ["O", 0.2933, 0.7872, 0.6893], ["Sc", 0.8358, 0.3529, 0.9338], ["O", 0.8426, 0.6556, 0.8597], ["N", 0.643, 0.6873, 0.9068], ["Ge", 0.4068, 0.4602, 0.8007], ["O", 0.8352, 0.6747, 0.6407], ["O", 0.9091, 0.2294, 0.8148], ["N", 0.5156, 0.5201, 0.6422], ["O", 0.3165, 0.3581, 0.6931], ["O", 0.8137, 0.6833, 0.9639], ["O", 0.8329, 0.176, 0.963], ["Sc", 0.6434, 0.1806, 0.7267], ["Ge", 0.3025, 0.1401, 0.756], ["Ge", 0.8309, 0.3214, 0.8356], ["O", 0.1533, 0.4979, 0.69], ["O", 0.1632, 0.9551, 0.7533], ["Ge", 0.1407, 0.6497, 0.6684], ["O", 0.1165, 0.2899, 0.8602], ["O", 0.0143, 0.3297, 0.7577], ["O", 0.0014, 0.5558, 0.8018], ["O", 0.6021, 0.784, 0.771], ["O", 0.0049, 0.0217, 0.9629], ["O", 0.0192, 0.9753, 0.851], ["Sc", 0.024, 0.6548, 0.8771], ["O", 0.74, 0.8646, 0.8502], ["Sc", 0.1704, 0.3541, 0.7219], ["N", 0.713, 0.3819, 0.8215], ["Sc", 0.3359, 0.8492, 0.9345], ["Sc", 0.0105, 0.0014, 0.7253], ["N", 0.8267, 0.7247, 0.8033], ["Sc", 0.5414, 0.7602, 0.8711], ["Sc", 0.3245, 0.3539, 0.878], ["N", 0.0104, 0.5038, 0.6445], ["O", 0.1526, 0.6621, 0.9175], ["O", 0.1932, 0.17, 0.9024], ["O", 0.1727, 0.8348, 0.9646], ["N", 0.1896, 0.808, 0.855], ["Sc", 0.486, 0.2356, 0.8213], ["Ge", 0.8839, 0.1778, 0.7766], ["O", 0.1422, 0.8196, 0.6416], ["Sc", 0.1713, 0.4838, 0.8466], ["Ge", 0.1598, 0.5244, 0.9427], ["Sc", 0.9423, 0.3249, 0.6754], ["O", 0.6694, 0.3379, 0.9633], ["O", 0.6674, 0.8362, 0.9637], ["Ge", 0.8465, 0.9958, 0.6574], ["O", 0.6078, 0.0213, 0.7025], ["N", 0.0076, 0.9949, 0.6414], ["Ge", 0.7854, 0.8106, 0.7726], ["O", 0.6757, 0.3649, 0.6423], ["O", 0.014, 0.1822, 0.6967], ["Sc", 0.1428, 0.5528, 0.7723], ["N", 0.4418, 0.0951, 0.8593], ["O", 0.5066, 0.9905, 0.9629], ["N", 0.6938, 0.5498, 0.6965], ["O", 0.3417, 0.0165, 0.9156], ["Sc", 0.6978, 0.0196, 0.9324], ["O", 0.9689, 0.4502, 0.8589], ["O", 0.0681, 0.6325, 0.7416], ["Sc", 0.2126, 0.8268, 0.728], ["Sc", 0.6882, 0.535, 0.8904], ["Sc", 0.479, 0.2162, 0.9322], ["Ge", 0.4502, 0.7073, 0.7427], ["Sc", 0.2, 0.1764, 0.6693], ["O", 0.4746, 0.8448, 0.8324], ["Sc", 0.9264, 0.1008, 0.8631], ["O", 0.8187, 0.3505, 0.7072], ["O", 0.7612, 0.4802, 0.7618], ["O", 0.1835, 0.1942, 0.7417], ["Sc", 0.5203, 0.9277, 0.7869], ["Sc", 0.3383, 0.5035, 0.6648], ["O", 0.167, 0.35, 0.9643], ["Ge", 0.3581, 0.92, 0.8381], ["O", 0.6998, 0.1172, 0.768], ["O", 0.4925, 0.0009, 0.6408], ["N", 0.8365, 0.7699, 0.7386], ["O", 0.0348, 0.8247, 0.9039], ["Ge", 0.007, 0.8449, 0.6663], ["O", 0.7423, 0.155, 0.8577], ["O", 0.5332, 0.9126, 0.8976], ["Ge", 0.8295, 0.5426, 0.7968], ["O", 0.3155, 0.5267, 0.748], ["O", 0.3316, 0.1695, 0.6406], ["Sc", 0.1963, 0.9912, 0.8836]]}, "structure_after_r2scan": {"lattice_angstrom": [[9.228, 5.328, 0.0], [-9.228, 5.328, 0.0], [0.0, 0.0, 45.313]], "sites_fractional": [["Si", 0.0041, 0.5017, 0.6065], ["Si", 0.1648, 0.8314, 0.6053], ["Si", 0.0023, 0.9987, 0.604], ["Si", 0.1683, 0.3314, 0.6049], ["Si", 0.3349, 0.668, 0.6052], ["Si", 0.3356, 0.1669, 0.605], ["Si", 0.5022, 0.5019, 0.605], ["Si", 0.6669, 0.8363, 0.6061], ["Si", 0.4984, 0.0004, 0.6058], ["Si", 0.6688, 0.3359, 0.6055], ["Si", 0.8353, 0.6682, 0.6039], ["Si", 0.8347, 0.1628, 0.6069], ["C", 0.1682, 0.667, 0.5912], ["C", 0.331, 0.9976, 0.591], ["C", 0.1673, 0.1657, 0.5903], ["C", 0.3336, 0.5001, 0.5912], ["C", 0.5002, 0.8332, 0.5912], ["C", 0.5013, 0.3333, 0.5907], ["C", 0.6681, 0.6692, 0.591], ["C", 0.8338, 0.9983, 0.5908], ["C", 0.6672, 0.1672, 0.5923], ["C", 0.8348, 0.5003, 0.5909], ["C", 0.0008, 0.8321, 0.5903], ["C", 0.9996, 0.3314, 0.5918], ["Si", 0.1672, 0.667, 0.5496], ["Si", 0.333, 0.9996, 0.5496], ["Si", 0.167, 0.1669, 0.5492], ["Si", 0.3337, 0.5003, 0.5496], ["Si", 0.5003, 0.8335, 0.5497], ["Si", 0.5006, 0.3336, 0.5495], ["Si", 0.6672, 0.6678, 0.5495], ["Si", 0.8334, 0.0, 0.5495], ["Si", 0.6673, 0.1672, 0.5501], ["Si", 0.8342, 0.5001, 0.5495], ["Si", 0.0004, 0.8334, 0.549], ["Si", 0.9998, 0.3333, 0.5499], ["C", 0.1667, 0.5, 0.5354], ["C", 0.3333, 0.8333, 0.5354], ["C", 0.1667, 1.0, 0.5354], ["C", 0.3333, 0.3333, 0.5354], ["C", 0.5, 0.6667, 0.5354], ["C", 0.5, 0.1667, 0.5354], ["C", 0.6667, 0.5, 0.5354], ["C", 0.8333, 0.8333, 0.5354], ["C", 0.6667, 1.0, 0.5354], ["C", 0.8333, 0.3333, 0.5354], ["C", 0.0, 0.6667, 0.5354], ["C", 0.0, 0.1667, 0.5354], ["Si", 0.1667, 0.5, 0.4936], ["Si", 0.3333, 0.8333, 0.4936], ["Si", 0.1667, 1.0, 0.4936], ["Si", 0.3333, 0.3333, 0.4936], ["Si", 0.5, 0.6667, 0.4936], ["Si", 0.5, 0.1667, 0.4936], ["Si", 0.6667, 0.5, 0.4936], ["Si", 0.8333, 0.8333, 0.4936], ["Si", 0.6667, 1.0, 0.4936], ["Si", 0.8333, 0.3333, 0.4936], ["Si", 0.0, 0.6667, 0.4936], ["Si", 0.0, 0.1667, 0.4936], ["C", 0.1667, 0.6667, 0.4797], ["C", 0.3333, 0.0, 0.4797], ["C", 0.1667, 0.1667, 0.4797], ["C", 0.3333, 0.5, 0.4797], ["C", 0.5, 0.8333, 0.4797], ["C", 0.5, 0.3333, 0.4797], ["C", 0.6667, 0.6667, 0.4797], ["C", 0.8333, 0.0, 0.4797], ["C", 0.6667, 0.1667, 0.4797], ["C", 0.8333, 0.5, 0.4797], ["C", 0.0, 0.8333, 0.4797], ["C", 0.0, 0.3333, 0.4797], ["Si", 0.1667, 0.6667, 0.4381], ["Si", 0.3333, 0.0, 0.4381], ["Si", 0.1667, 0.1667, 0.4381], ["Si", 0.3333, 0.5, 0.4381], ["Si", 0.5, 0.8333, 0.4381], ["Si", 0.5, 0.3333, 0.4381], ["Si", 0.6667, 0.6667, 0.4381], ["Si", 0.8333, 0.0, 0.4381], ["Si", 0.6667, 0.1667, 0.4381], ["Si", 0.8333, 0.5, 0.4381], ["Si", 0.0, 0.8333, 0.4381], ["Si", 0.0, 0.3333, 0.4381], ["C", 1.0, 0.5, 0.4243], ["C", 0.1667, 0.8333, 0.4243], ["C", 0.0, 0.0, 0.4243], ["C", 0.1667, 0.3333, 0.4243], ["C", 0.3333, 0.6667, 0.4243], ["C", 0.3333, 0.1667, 0.4243], ["C", 0.5, 0.5, 0.4243], ["C", 0.6667, 0.8333, 0.4243], ["C", 0.5, 1.0, 0.4243], ["C", 0.6667, 0.3333, 0.4243], ["C", 0.8333, 0.6667, 0.4243], ["C", 0.8333, 0.1667, 0.4243], ["Si", 1.0, 0.5, 0.3825], ["Si", 0.1667, 0.8333, 0.3825], ["Si", 0.0, 0.0, 0.3825], ["Si", 0.1667, 0.3333, 0.3825], ["Si", 0.3333, 0.6667, 0.3825], ["Si", 0.3333, 0.1667, 0.3825], ["Si", 0.5, 0.5, 0.3825], ["Si", 0.6667, 0.8333, 0.3825], ["Si", 0.5, 1.0, 0.3825], ["Si", 0.6667, 0.3333, 0.3825], ["Si", 0.8333, 0.6667, 0.3825], ["Si", 0.8333, 0.1667, 0.3825], ["C", 0.1667, 0.6667, 0.3686], ["C", 0.3333, 0.0, 0.3686], ["C", 0.1667, 0.1667, 0.3686], ["C", 0.3333, 0.5, 0.3686], ["C", 0.5, 0.8333, 0.3686], ["C", 0.5, 0.3333, 0.3686], ["C", 0.6667, 0.6667, 0.3686], ["C", 0.8333, 0.0, 0.3686], ["C", 0.6667, 0.1667, 0.3686], ["C", 0.8333, 0.5, 0.3686], ["C", 0.0, 0.8333, 0.3686], ["C", 0.0, 0.3333, 0.3686], ["H", 0.1667, 0.6667, 0.345], ["H", 0.3333, 0.0, 0.345], ["H", 0.1667, 0.1667, 0.345], ["H", 0.3333, 0.5, 0.345], ["H", 0.5, 0.8333, 0.345], ["H", 0.5, 0.3333, 0.345], ["H", 0.6667, 0.6667, 0.345], ["H", 0.8333, 0.0, 0.345], ["H", 0.6667, 0.1667, 0.345], ["H", 0.8333, 0.5, 0.345], ["H", 0.0, 0.8333, 0.345], ["H", 0.0, 0.3333, 0.345], ["Si", 0.9989, 0.5012, 0.0019], ["Si", 0.1681, 0.8335, 0.0004], ["Si", 0.0009, 0.0027, 0.9986], ["Si", 0.1673, 0.3335, 0.0003], ["Si", 0.3308, 0.6618, 0.9984], ["Si", 0.333, 0.1681, 0.9994], ["Si", 0.4993, 0.4997, 0.0007], ["Si", 0.6652, 0.8339, 0.0011], ["Si", 0.4993, 0.9975, 0.999], ["Si", 0.6639, 0.3317, 0.999], ["Si", 0.8285, 0.6684, 0.001], ["Si", 0.832, 0.1665, 0.9996], ["C", 0.1666, 0.6662, 0.0144], ["C", 0.3341, 0.0004, 0.0134], ["C", 0.166, 0.1667, 0.0138], ["C", 0.333, 0.4987, 0.0141], ["C", 0.4973, 0.8307, 0.0133], ["C", 0.5002, 0.3339, 0.0139], ["C", 0.6645, 0.6678, 0.0147], ["C", 0.8325, 0.0003, 0.0135], ["C", 0.665, 0.1655, 0.0133], ["C", 0.8306, 0.5008, 0.0133], ["C", 0.9992, 0.8337, 0.013], ["C", 0.9985, 0.333, 0.0139], ["Si", 0.1673, 0.6668, 0.0556], ["Si", 0.3339, 0.0003, 0.0551], ["Si", 0.1667, 0.1668, 0.0552], ["Si", 0.3333, 0.4999, 0.0555], ["Si", 0.4991, 0.8326, 0.0552], ["Si", 0.5, 0.3333, 0.0553], ["Si", 0.6663, 0.667, 0.056], ["Si", 0.8334, 0.0004, 0.0553], ["Si", 0.6661, 0.1663, 0.0551], ["Si", 0.8326, 0.5001, 0.0554], ["Si", 0.0001, 0.8337, 0.0552], ["Si", 0.9997, 0.3329, 0.0555], ["C", 0.1667, 0.5, 0.0693], ["C", 0.3333, 0.8333, 0.0693], ["C", 0.1667, 1.0, 0.0693], ["C", 0.3333, 0.3333, 0.0693], ["C", 0.5, 0.6667, 0.0693], ["C", 0.5, 0.1667, 0.0693], ["C", 0.6667, 0.5, 0.0693], ["C", 0.8333, 0.8333, 0.0693], ["C", 0.6667, 1.0, 0.0693], ["C", 0.8333, 0.3333, 0.0693], ["C", 0.0, 0.6667, 0.0693], ["C", 0.0, 0.1667, 0.0693], ["Si", 0.1667, 0.5, 0.1111], ["Si", 0.3333, 0.8333, 0.1111], ["Si", 0.1667, 1.0, 0.1111], ["Si", 0.3333, 0.3333, 0.1111], ["Si", 0.5, 0.6667, 0.1111], ["Si", 0.5, 0.1667, 0.1111], ["Si", 0.6667, 0.5, 0.1111], ["Si", 0.8333, 0.8333, 0.1111], ["Si", 0.6667, 1.0, 0.1111], ["Si", 0.8333, 0.3333, 0.1111], ["Si", 0.0, 0.6667, 0.1111], ["Si", 0.0, 0.1667, 0.1111], ["C", 0.1667, 0.6667, 0.1251], ["C", 0.3333, 0.0, 0.1251], ["C", 0.1667, 0.1667, 0.1251], ["C", 0.3333, 0.5, 0.1251], ["C", 0.5, 0.8333, 0.1251], ["C", 0.5, 0.3333, 0.1251], ["C", 0.6667, 0.6667, 0.1251], ["C", 0.8333, 0.0, 0.1251], ["C", 0.6667, 0.1667, 0.1251], ["C", 0.8333, 0.5, 0.1251], ["C", 0.0, 0.8333, 0.1251], ["C", 0.0, 0.3333, 0.1251], ["Si", 0.1667, 0.6667, 0.1667], ["Si", 0.3333, 0.0, 0.1667], ["Si", 0.1667, 0.1667, 0.1667], ["Si", 0.3333, 0.5, 0.1667], ["Si", 0.5, 0.8333, 0.1667], ["Si", 0.5, 0.3333, 0.1667], ["Si", 0.6667, 0.6667, 0.1667], ["Si", 0.8333, 0.0, 0.1667], ["Si", 0.6667, 0.1667, 0.1667], ["Si", 0.8333, 0.5, 0.1667], ["Si", 0.0, 0.8333, 0.1667], ["Si", 0.0, 0.3333, 0.1667], ["C", 1.0, 0.5, 0.1805], ["C", 0.1667, 0.8333, 0.1805], ["C", 0.0, 0.0, 0.1805], ["C", 0.1667, 0.3333, 0.1805], ["C", 0.3333, 0.6667, 0.1805], ["C", 0.3333, 0.1667, 0.1805], ["C", 0.5, 0.5, 0.1805], ["C", 0.6667, 0.8333, 0.1805], ["C", 0.5, 1.0, 0.1805], ["C", 0.6667, 0.3333, 0.1805], ["C", 0.8333, 0.6667, 0.1805], ["C", 0.8333, 0.1667, 0.1805], ["Si", 1.0, 0.5, 0.2223], ["Si", 0.1667, 0.8333, 0.2223], ["Si", 0.0, 0.0, 0.2223], ["Si", 0.1667, 0.3333, 0.2223], ["Si", 0.3333, 0.6667, 0.2223], ["Si", 0.3333, 0.1667, 0.2223], ["Si", 0.5, 0.5, 0.2223], ["Si", 0.6667, 0.8333, 0.2223], ["Si", 0.5, 1.0, 0.2223], ["Si", 0.6667, 0.3333, 0.2223], ["Si", 0.8333, 0.6667, 0.2223], ["Si", 0.8333, 0.1667, 0.2223], ["C", 0.1667, 0.6667, 0.2362], ["C", 0.3333, 0.0, 0.2362], ["C", 0.1667, 0.1667, 0.2362], ["C", 0.3333, 0.5, 0.2362], ["C", 0.5, 0.8333, 0.2362], ["C", 0.5, 0.3333, 0.2362], ["C", 0.6667, 0.6667, 0.2362], ["C", 0.8333, 0.0, 0.2362], ["C", 0.6667, 0.1667, 0.2362], ["C", 0.8333, 0.5, 0.2362], ["C", 0.0, 0.8333, 0.2362], ["C", 0.0, 0.3333, 0.2362], ["H", 0.1667, 0.6667, 0.2598], ["H", 0.3333, 0.0, 0.2598], ["H", 0.1667, 0.1667, 0.2598], ["H", 0.3333, 0.5, 0.2598], ["H", 0.5, 0.8333, 0.2598], ["H", 0.5, 0.3333, 0.2598], ["H", 0.6667, 0.6667, 0.2598], ["H", 0.8333, 0.0, 0.2598], ["H", 0.6667, 0.1667, 0.2598], ["H", 0.8333, 0.5, 0.2598], ["H", 0.0, 0.8333, 0.2598], ["H", 0.0, 0.3333, 0.2598], ["O", 0.8866, 0.9834, 0.7717], ["Ge", 0.6608, 0.5006, 0.658], ["Sc", 0.855, 0.5305, 0.7243], ["Ge", 0.58, 0.0757, 0.8818], ["N", 0.3582, 0.7714, 0.7575], ["O", 0.1308, 0.969, 0.6919], ["O", 0.4056, 0.3367, 0.8366], ["O", 0.437, 0.1159, 0.7357], ["O", 0.0089, 0.686, 0.6891], ["O", 0.0401, 0.3611, 0.9204], ["Sc", 0.5012, 0.8722, 0.6705], ["Sc", 0.0555, 0.166, 0.9329], ["Sc", 0.9911, 0.6962, 0.9392], ["O", 0.8695, 0.0555, 0.9077], ["N", 0.8459, 0.8604, 0.6873], ["O", 0.2348, 0.4498, 0.8062], ["O", 0.3507, 0.2205, 0.7866], ["O", 0.1794, 0.3268, 0.6409], ["O", 0.6673, 0.854, 0.6425], ["Ge", 0.7075, 0.7006, 0.7067], ["O", 0.5143, 0.5146, 0.9645], ["O", 0.8467, 0.5138, 0.9138], ["O", 0.4002, 0.9907, 0.8027], ["O", 0.4936, 0.3394, 0.9001], ["O", 0.9975, 0.5041, 0.9649], ["Ge", 0.6478, 0.6672, 0.9456], ["O", 0.3546, 0.5384, 0.8708], ["O", 0.5282, 0.691, 0.7082], ["N", 0.6583, 0.1738, 0.9146], ["N", 0.3196, 0.6536, 0.9606], ["N", 0.8404, 0.1508, 0.6443], ["Ge", 0.8599, 0.7813, 0.8406], ["O", 0.3345, 0.6669, 0.6418], ["O", 0.3399, 0.1767, 0.9642], ["O", 0.2927, 0.7733, 0.6895], ["Sc", 0.832, 0.3362, 0.9347], ["O", 0.8349, 0.6271, 0.8601], ["N", 0.6429, 0.6718, 0.9072], ["Ge", 0.3811, 0.4096, 0.8009], ["O", 0.832, 0.6651, 0.6408], ["O", 0.9025, 0.2016, 0.8145], ["N", 0.5109, 0.5097, 0.6424], ["O", 0.3038, 0.3393, 0.693], ["O", 0.8123, 0.6742, 0.9638], ["O", 0.8299, 0.1659, 0.963], ["Sc", 0.6396, 0.1566, 0.7265], ["Ge", 0.2922, 0.112, 0.754], ["Ge", 0.8262, 0.2923, 0.8363], ["O", 0.1427, 0.4803, 0.6897], ["O", 0.1526, 0.9268, 0.7528], ["Ge", 0.1367, 0.6413, 0.669], ["O", 0.1127, 0.2698, 0.859], ["O", 0.0008, 0.2949, 0.7567], ["O", 0.9929, 0.5242, 0.8014], ["O", 0.5925, 0.7475, 0.7716], ["O", 0.0014, 0.0117, 0.9632], ["O", 0.0131, 0.9487, 0.851], ["Sc", 0.0186, 0.6296, 0.8783], ["O", 0.7327, 0.8359, 0.8498], ["Sc", 0.1543, 0.3268, 0.7212], ["N", 0.7061, 0.349, 0.8215], ["Sc", 0.3311, 0.8355, 0.9353], ["Sc", 0.0014, 0.9664, 0.7259], ["N", 0.8228, 0.6959, 0.8038], ["Sc", 0.5401, 0.7388, 0.8721], ["Sc", 0.3191, 0.3299, 0.8776], ["N", 0.0092, 0.4997, 0.6439], ["O", 0.1498, 0.647, 0.9177], ["O", 0.1795, 0.1471, 0.9011], ["O", 0.1689, 0.8255, 0.9643], ["N", 0.1842, 0.7794, 0.8551], ["Sc", 0.4816, 0.2035, 0.8205], ["Ge", 0.874, 0.1452, 0.7771], ["O", 0.137, 0.8093, 0.6416], ["Sc", 0.1683, 0.4642, 0.8469], ["Ge", 0.1573, 0.5099, 0.9433], ["Sc", 0.9316, 0.3192, 0.6744], ["O", 0.6666, 0.328, 0.963], ["O", 0.6647, 0.8278, 0.9636], ["Ge", 0.8581, 0.0061, 0.6622], ["O", 0.6209, 0.0071, 0.7009], ["N", 0.0019, 0.9863, 0.6419], ["Ge", 0.7777, 0.7786, 0.7733], ["O", 0.6757, 0.3561, 0.6417], ["O", 0.9936, 0.1547, 0.6926], ["Sc", 0.1283, 0.5188, 0.772], ["N", 0.4415, 0.0705, 0.8581], ["O", 0.5016, 0.9853, 0.9626], ["N", 0.686, 0.5283, 0.6963], ["O", 0.3391, 0.0013, 0.9145], ["Sc", 0.6954, 0.0055, 0.9331], ["O", 0.9645, 0.4262, 0.8587], ["O", 0.0619, 0.6052, 0.7414], ["Sc", 0.2143, 0.801, 0.7297], ["Sc", 0.6847, 0.5147, 0.8919], ["Sc", 0.477, 0.1974, 0.9329], ["Ge", 0.4419, 0.6738, 0.7437], ["Sc", 0.1957, 0.16, 0.6684], ["O", 0.4688, 0.8177, 0.8322], ["Sc", 0.9273, 0.0785, 0.8647], ["O", 0.8093, 0.3323, 0.7071], ["O", 0.7533, 0.4529, 0.7624], ["O", 0.1723, 0.1655, 0.7395], ["Sc", 0.5144, 0.8985, 0.7878], ["Sc", 0.3338, 0.4929, 0.6661], ["O", 0.1651, 0.3422, 0.9643], ["Ge", 0.3522, 0.8923, 0.8384], ["O", 0.6908, 0.0852, 0.7675], ["O", 0.4875, 0.9929, 0.6409], ["N", 0.8273, 0.7411, 0.7387], ["O", 0.0278, 0.803, 0.9036], ["Ge", 0.9975, 0.8304, 0.666], ["O", 0.7406, 0.1278, 0.8583], ["O", 0.5323, 0.8943, 0.8979], ["Ge", 0.8208, 0.5125, 0.7976], ["O", 0.3025, 0.4932, 0.7473], ["O", 0.3328, 0.1636, 0.6402], ["Sc", 0.1873, 0.9679, 0.8838]]}, "definitions": "The barrier for holes is the channel's valence edge less the insulator's, and that for electrons is the insulator's conduction edge less the channel's. By our own rule, the glass's valence edge passes over one filled level for every 20 anions, which in oxides usually puts it 0.2 to 0.7 eV under the highest, and with nitrogen can put it further. Its conduction edge passes over up to as many empty levels that are spread over fewer than ten atoms.", "run_times": ["r²SCAN and HSE06 on the channel's crystal (8 atoms): 8 s on 16 vCPUs (Intel Xeon).", "melt, quench and vibrations of the glass with PET-MAD, 6 runs (114 atoms): 2,421 to 2,830 s each on 4 vCPUs (AMD EPYC).", "r²SCAN relaxation of the glass in the DFT code, 6 runs (114 atoms): 245 to 804 s each on 16 vCPUs (AMD EPYC, Intel Xeon).", "levels of the glass in the DFT code, once with HSE06 and twice with dielectric-dependent PBE0, 6 runs (114 atoms): 308 to 1,534 s each on 16 vCPUs (AMD EPYC, Intel Xeon).", "melt and quench of the insulator on the channel with PET-MAD, 10 runs (286 atoms): 560 to 1,545 s each on 16 vCPUs (AMD EPYC, Intel Xeon).", "r²SCAN relaxation of the stack in the DFT code, 10 runs (382 atoms): 212 to 466 s each on 16 vCPUs (AMD EPYC, Intel Xeon)."]}